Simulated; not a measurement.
{"formula": "CaMg2Au", "space_group": "Cmcm", "property": "dilute substitutional solute", "of": {"solute": "V"}, "method": {"name": "r²SCAN supercell, relaxed in a fixed cell and corrected for its strain", "program": "dft", "known_error": "In pure non-magnetic metals, plain r²SCAN missed 22 measured heats of solution by 0.13 eV on average and up to 0.5, 32 changes of volume by 0.6 Å³ and up to 3.8, with transition metals' the worst, and 18 bindings with a vacancy by 0.07 eV and up to 0.2, and all three heats at saturation were 0.3 to 0.7 eV too high; no compound was checked."}, "notes": ["One atom of V took the place of one of Mg or Au or Ca in a supercell of 48 atoms that repeats every 10.7 Å, and the atoms were relaxed in the fixed cell. Each of three unlike sites was calculated.", "The values leave out spin–orbit coupling."], "structure": {"cell": {"a": 4.343, "b": 10.653, "c": 8.259}, "sites": [["Ca", "4c", 0, 0.0566, 0.25], ["Mg", "8f", 0, 0.345, 0.0571], ["Au", "4c", 0, 0.7687, 0.25]], "relaxed_in": "r²SCAN", "starting_structure": "a calculated one from the Materials Cloud three-dimensional crystals database, as copied in the data set Massive Atomic Diversity"}, "values": {"replaces": "Mg", "heat_of_solution_from_its_element_eV": 1.32, "chemical_potential_of_the_replaced_atom_for_that_heat_from_its_element_eV": -0.05, "heat_of_solution_at_saturation_eV": 1.32, "change_of_volume_Å3_per_solute_atom": -5.5, "solute_moment_μB": 2.8}, "ground_state": {"method": "r²SCAN", "program": "dft", "energy_above_hull_meV_per_atom": 0, "magnetic_order": "none"}, "notes_on_the_results": {"notes": ["Its heat of solution on Mg is 1.32 eV, counted from bcc V (space group Im-3m). That is for the growth of the host that favours the solute most, with a chemical potential, counted from the element at 0 K, of −0.05 eV for Mg, in equilibrium with solid CaMgAu from OQMD. The heat would be 1.61 eV on Au and 1.91 eV on Ca, in the growth that favours each. So those differences needn't be site preferences. The V prefers the site of Mg to that of Au by 0.41 eV where the host is grown poorest in Mg or Ca, and the site of Mg to that of Au by 0.25 eV where it is poorest in Au. None of the compounds of V that were calculated would form first in that growth, so the heat at saturation is the same. The higher the heat at saturation, the less dissolves.", "With the V on Mg, relaxing moves the nearest atoms: 3 Au by 0.02 Å inwards on average; 3 Mg by 0.03 Å inwards on average. The V stays on the site, and as nearest neighbours has 3 Au at 2.79 to 2.82 Å and 3 Mg at 3.08 to 3.17 Å. By the cell's stress and the host's bulk modulus, each atom of V would shrink the crystal by 5.5 Å³, or 23% of a mean atom's volume. The V has a moment of 2.79 μB. A real solute's may fluctuate or be screened, which this calculation can't show, and its size and heat depend on it. The cell has a net moment of 3.58 μB, along the solute's.", "On Au the V would change the volume by +7.4 Å³, has a moment of 3.12 μB, and has 6 Mg at 2.88 Å and 3 Ca at 3.13 to 3.17 Å. On Ca it would change the volume by −18.5 Å³, has a moment of 3.01 μB, and has 3 Au at 3.00 to 3.07 Å and 10 Mg at 3.34 to 3.43 Å.", "No site between the atoms was calculated. Each cell was relaxed again after the V had been pushed 0.3 Å off its place, so that no symmetry could hold it. That gained no more than 0.02 eV. A lower form may still have been missed. Zero-point motion and the entropy of vibrations are left out."]}, "run_times": {"this_property": ["Choice of a supercell: 3 s on 16 vCPUs (AMD EPYC).", "r²SCAN single point (8 atoms, 864 k-points): 3.0 min on 4 vCPUs (Intel Xeon 6975P-C).", "r²SCAN single point, 8 runs: from 30 s (8 atoms, 864 k-points) to 6.2 min (48 atoms, 144 k-points, spin-polarised) on 16 vCPUs (AMD EPYC), summing to 18 min.", "r²SCAN relaxation in a fixed cell, 12 runs (48 atoms, 16 k-points): from 29 s (3 steps) to 2.9 min (spin-polarised, 5 steps) on 16 vCPUs, summing to 16 min.", "Together these used 9.1 vCPU-hours.", "Its runs, timed or not, include those on the perfect crystal, but not any shared ones behind its elements' energies and its competing phases."]}}